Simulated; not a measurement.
{"formula": "Ca5Ga2As6", "space_group": "Pbam", "property": "point defect", "of": {"defect": "N on As's site", "site": ["As", "4g", 0.1613, 0.8185, 0]}, "method": {"name": "r²SCAN supercell at one k-point, searched from several starting structures in PBEsol, corrected for its size, and set against HSE06's band edges", "program": "VASP 6.6.1, with our DFT code for the band edges and the permittivity, and pydefect 0.10.1 for the correction"}, "notes": ["Charges from +2 to −2 were calculated, in a supercell of 78 atoms whose images lie 11.4 Å apart. There, at one mean-value k-point, away from Γ, VASP relaxed 20 defect structures with PBEsol, and then, with r²SCAN, the best at each charge that the defect held. A relaxation stops, often at its first step in the second functional, once it is predicted to gain under 4 meV more in the first or 8 meV in the second, and that gain is counted. One that runs out of steps may have up to 50 meV left. The size correction (after Kumagai and Oba) uses a static permittivity of 15.6 to 19.2 by axis, from our DFT code's perturbation theory with r²SCAN. That functional gives this crystal a direct gap of only 0.39 eV, so the permittivity is a rough one, from a coarse k-mesh that avoids the points of high symmetry. Of three sites it is on the one that is lowest at a charge of 0, by 0.14 and 0.47 eV in PBEsol. Its other charges were started only there, and on another site its levels may differ.", "N₂ is taken as no richer than at 1000 K and 1 bar, and all else is at 0 K.", "An electron that might trap itself beside it wasn't sought. Only the nearest neighbours are listed, so longer bonds may be left out."], "caution": "Some of these results are doubtful; see the notes after them.", "values": {"host_band_gap_eV": 0.7, "stable_charges": [0], "transition_levels": [], "formation_energy_with_fermi_level_at_valence_band_top_eV": {"0": 2.11, "-2": 3.61}, "formation_energy_with_fermi_level_in_mid_gap_eV": 2.11, "growth_for_these_energies": {"favours_the_defect": "most", "chemical_potentials_from_elements_at_0_K_eV": {"N": -1.03, "As": -0.55}, "in_equilibrium_with": ["N₂ gas at 1000 K and 1 bar", "solid Ca₃Ga₂As₄ (structure by analogy)", "solid Ca₃GaAs₃ from the Materials Project"]}}, "structure": {"cell": {"a": 11.38, "b": 13.171, "c": 4.144}, "sites": [["Ca", "2a", 0, 0, 0], ["Ca", "4g", 0.0888, 0.2518, 0], ["Ca", "4g", 0.175, 0.5145, 0], ["Ga", "4h", 0.1723, 0.7121, 0.5], ["As", "4g", 0.1613, 0.8185, 0], ["As", "4h", 0.019, 0.407, 0.5], ["As", "4h", 0.1561, 0.0976, 0.5]], "relaxed_in": "r²SCAN", "starting_structure": "a measured one from the Crystallography Open Database"}, "ground_state": {"method": "r²SCAN", "program": "our DFT code", "energy_above_hull_meV_per_atom": 0, "magnetic_order": "none"}, "notes_on_the_results": {"notes": ["Aligned by the mean electrostatic potential, HSE06's valence-band top lies 0.17 eV below r²SCAN's, and its conduction-band bottom 0.16 eV above r²SCAN's, whose gap is 0.37 eV with the supercell's settings. Unless it is said below, a deep level stays put while those edges move, so its depth changes by that edge's shift.", "The defect is neutral at every Fermi level, with no level in the gap. No negative state was found to be stable in the gap (though the crossing (0/−2) lies only 0.05 eV inside the conduction band).", "At a charge of 0, it has 2 Ga at 2.00 Å and 3 Ca at 2.53 to 3.04 Å, where As had 2 Ga at 2.50 Å and 3 Ca at 2.98 to 3.01 Å, and lies 0.5 Å off the site, and one Ca atom has moved 0.7 Å towards the defect's site.", "With the Fermi level at the valence-band top, the formation energy is 5.33 eV at a charge of +2 and 5.00 eV at +1. By these runs those charges are never stable, and in a larger cell the defect may not keep them.", "The remaining notes are on the crystal's structure and ground state.", "In r²SCAN, a gap as narrow as this crystal's is often half the real one, or less."], "on_the_method": {"known_error": "This sort of defect wasn't checked systematically, but donors' levels deeper than 0.1 eV were 0.4 eV from measured ones on average, and anion vacancies' 0.6 eV; formation energies were 0.5 eV off for Schottky and Frenkel pairs, nearly all in halides, and a like calculation of neutral oxygen vacancies was 0.8 eV off."}}, "run_times": {"this_property": ["Our DFT code, r²SCAN single point (26 atoms, 20 k-points): 24 s on 4 vCPUs (AMD EPYC).", "Our DFT code, HSE06 single point with band energies (26 atoms, 24 k-points, bands at 2 k-points): 5.7 min on 32 vCPUs (AMD EPYC).", "Our DFT code, r²SCAN single point with band energies (26 atoms, 32 k-points, bands at 4 k-points): 29 s on 4 vCPUs (AMD EPYC).", "Our DFT code, r²SCAN DFPT permittivity and Born charges with their ground state (26 atoms, 12 k-points): 6.8 min on 16 vCPUs (AMD EPYC).", "Our DFT code, r²SCAN DFPT Γ-point phonons with their ground state (26 atoms, 12 k-points): 34 min on 16 vCPUs (AMD EPYC).", "pydefect, finite-size charge corrections, 25 runs: 2 to 4 s each on 4 vCPUs (AMD EPYC), summing to 69 s.", "Its runs, timed or not, include those on the perfect crystal, and any on an element, but not those behind its hull of competing phases."]}}